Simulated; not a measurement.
{"formula": "RaYCuCoO5", "space_group": "P4/nmm", "property": "relaxed structure and formation energy", "method": {"name": "r²SCAN+U (U = 3 eV on Cu and 2.3 eV on Co)", "program": "dft", "known_error": "On oxides, oxysalts and halides of mono- and divalent Cu in our tests, each left out of the fit of its elements' energies, it missed measured formation enthalpies by 0.02 eV per atom on average."}, "notes": ["DFT took every step of the relaxation. No distortion of lower symmetry was looked for, except any that an order of spins or orbitals brings, so the crystal may be unstable against one.", "The values with spin–orbit coupling rest on a further run, with no atom moved and the spins started along c. All the others leave it out.", "The hull is built from a list of measured and predicted phases of these elements, in the same method. Most of those were relaxed by a learned potential and then loosely by DFT, which in a few left the potential's cell as it was.", "The energies of the metals with a U, and of O₂, F₂ and Cl₂, each have a shift that is fitted to measured formation enthalpies.", "A label such as O1 counts that element's sites, in the structure's order.", "Nearly all the compounds of Ra from which the hull is built are copies of like elements' compounds, so a missing competing phase is likelier than usual.", "Radium has no stable isotope, so this crystal is radioactive.", "Its gap is called direct or indirect in the zone of the magnetic cell, which is twice as large as the crystal's primitive cell and folds its bands.", "In our tests on ten oxides and oxychlorides of divalent Cu, the gap in r²SCAN with a U missed measured ones by 0.4 eV on average, and was from 1.0 too narrow to 0.4 too wide.", "r²SCAN+U can choose the wrong magnetic order, or give one to a crystal that really has none.", "Where Cu is beyond divalent, the gap and the moments can be false: r²SCAN with a U gave both to LaCuO₃, whose films are paramagnetic metals (Wang et al., arXiv:2504.07369, 2025)."], "caution": "Some of these results are doubtful; see the notes after them.", "values": {"formation_energy_eV_per_atom": -2.262, "energy_above_hull_meV_per_atom": 15, "band_gap_eV": 1.21, "gap_is_direct": false, "least_direct_gap_eV": 1.63, "density_g_per_cm3": 7.33, "volume_Å3_per_atom": 13.02, "magnetic_order": "antiferromagnetic", "kind_of_order_is_decided_in_this_method": true, "net_moment_μB_per_formula_unit": 0.0, "formation_energy_with_spin_orbit_eV_per_atom": -2.262, "band_gap_with_spin_orbit_eV": 1.21, "dimensions_of_bonding": 3, "is_polar": false, "nearest_neighbours_Å": {"Co–O": 1.78, "Cu–O": 1.97, "Y–O": 2.4, "Ra–O": 2.77}, "neighbours": {"Ra": "12 O (4 at 2.77 and 8 at 3.13 Å) [distorted RaO₁₂ cuboctahedron]", "Y": "8 O at 2.40 Å [YO₈ cube]", "Cu": "5 O (4 at 1.97 and 1 at 2.44 Å) [CuO₅ square pyramid]", "Co": "5 O (1 at 1.78 and 4 at 2.00 Å) [CoO₅ square pyramid]", "O1": "1 Co at 1.78 Å, 1 Cu at 2.44 Å (Co–O–Cu 180°) and 4 Ra at 2.77 Å", "O2": "1 Cu at 1.97 Å, 1 Co at 2.00 Å (Cu–O–Co 161°), 2 Y at 2.40 Å and 2 Ra at 3.13 Å"}, "shortest_distances_of_other_pairs_Å": {"Y–Cu": 3.18, "Y–Co": 3.34, "Ra–Co": 3.39, "Cu–Co": 3.46, "Ra–Cu": 3.57, "Ra–Y": 3.85, "Ra–Ra": 3.9, "Y–Y": 3.9}, "lowest_mixture_of_other_formulas": [{"formula": "RaY2CuO5", "space_group": "Pnma", "share_of_atoms": 0.438, "formation_energy_eV_per_atom": -3.019, "structure_is_by_analogy": true}, {"formula": "Ra6Y2Co4O15", "space_group": "P2/c", "share_of_atoms": 0.188, "formation_energy_eV_per_atom": -2.488, "structure_is_by_analogy": true}, {"formula": "Co3O4", "space_group": "Fd-3m", "share_of_atoms": 0.146, "formation_energy_eV_per_atom": -1.309, "structure_is_from": "the Materials Project"}, {"formula": "CuO", "space_group": "C2/c", "share_of_atoms": 0.125, "formation_energy_eV_per_atom": -0.813, "structure_is_from": "the Materials Project"}, {"formula": "RaCoO3", "space_group": "P6_3/mmc", "share_of_atoms": 0.104, "formation_energy_eV_per_atom": -1.898, "structure_is_by_analogy": true}], "energy_above_that_mixture_meV_per_atom": 15}, "structure": {"origin_choice": 2, "cell": {"a": 5.52, "c": 7.694}, "sites": [["Ra", "2a", 0.75, 0.25, 0], ["Y", "2b", 0.75, 0.25, 0.5], ["Cu", "2c", 0.25, 0.25, 0.2939], ["Co", "2c", 0.25, 0.25, 0.7442], ["O", "2c", 0.25, 0.25, 0.9762], ["O", "8j", 0.0017, 0.0017, 0.6822]], "relaxed_in": "r²SCAN+U (U = 3 eV on Cu and 2.3 eV on Co)", "before_relaxation": {"source": "a guess, made by putting other elements into another crystal's structure, with its cell estimated from like compounds, by learned potentials and a fit to DFT's volumes", "space_group": "P4/nmm", "origin_choice": 2, "cell": {"a": 5.512, "c": 7.624}, "sites": [["Ra", "2a", 0.75, 0.25, 0], ["Y", "2b", 0.75, 0.25, 0.5], ["Cu", "2c", 0.25, 0.25, 0.2864], ["Co", "2c", 0.25, 0.25, 0.7486], ["O", "2c", 0.25, 0.25, 0.9847], ["O", "8j", 0.0013, 0.0013, 0.6867]]}}, "notes_on_the_results": {"notes": ["Through its 12 O, Ra shares faces with 4 Ra, 2 Y, 4 Cu and 4 Co, and corners with 4 Ra and 8 Y. Through its 8 O, Y shares faces with 2 Ra, edges with 4 Y, 4 Cu and 4 Co, and corners with 8 Ra. Through its 5 O, Cu shares faces with 4 Ra, edges with 4 Y, and corners with 5 Co. Through its 5 O, Co shares faces with 4 Ra, edges with 4 Y, and corners with 5 Cu.", "The formation energy is relative to bcc Ra, hcp Y (ferromagnetic in r²SCAN, unlike the real metal; the moments lower that metal by about 40 meV per Y atom), Cu's fitted energy, Co's fitted energy and O₂'s fitted energy.", "Another structure of this formula, one built by analogy with a form of BaYCuCoO₅, in space group P4mm, lies 6 meV per atom below the crystal. That structure has a formation energy of −2.268 eV per atom and 13.1 Å³ per atom, and is listed with 9 atoms in its primitive cell. On its own mesh of k-points, that structure's gap is 1.1 eV in r²SCAN+U (a full calculation may find another magnetic order, and a gap that differs by about 1 eV).", "The relaxed crystal is itself among the listed phases, one built by analogy with a form of BaYCuCoO₅.", "Occupations of the d shells' natural orbitals, out of 1 for each spin, with U = 2.3 eV on Co and 3 eV on Cu: Cu, majority 1.00, 0.99 × 2, 0.98 × 2 and minority 1.00 × 3, 0.97, 0.44; Co, majority 1.00 × 3, 0.99, 0.98 and minority 1.00, 0.38, 0.24, 0.23 × 2.", "The electrons with a U may settle in several states, and this is the lowest that a search found in this cell."]}, "run_times": {"relaxation_and_ground_state": ["r²SCAN+U single point, 13 runs: from 20 s (18 atoms, 36 k-points, light settings) to 5.1 min (18 atoms, 36 k-points, spin-polarised) on 4 vCPUs (Intel Xeon), summing to 18 min.", "r²SCAN+U single point, 5 runs (spin-polarised): from 25 s (36 atoms, 24 k-points, light settings) to 3.2 min (36 atoms, 100 k-points) on 16 vCPUs (Intel Xeon), summing to 6.1 min.", "r²SCAN+U search for the lowest filling of the orbitals, 3 runs (spin-polarised, light settings): from 39 s (36 atoms, 9 k-points) to 9.2 min (18 atoms, 18 k-points) on 4 vCPUs (Intel Xeon), summing to 14 min.", "r²SCAN+U relaxation, 3 runs (18 atoms): from 48 s (245 k-points, 4 steps) to 2.6 min (96 k-points, spin-polarised, 9 steps) on 16 vCPUs (Intel Xeon), summing to 5.9 min.", "r²SCAN+U relaxation (18 atoms, 36 k-points, 10 steps): 3.0 min on 4 vCPUs (Intel Xeon).", "r²SCAN+U single point with band energies, 4 runs (36 atoms, spin-polarised): from 23 s (100 k-points, bands at 7 k-points) to 69 s (100 k-points, bands at 10 k-points) on 16 vCPUs, summing to 2.8 min.", "r²SCAN+U+SOC single point with band energies (36 atoms, 16 k-points, bands at 10 k-points): 12 min on 16 vCPUs (Intel Xeon).", "Together these used 9.6 vCPU-hours."]}}